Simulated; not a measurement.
{"formula": "Hf2Fe3Co", "space_group": "R-3m", "property": "magnetocrystalline anisotropy and orbital moments", "method": {"name": "r²SCAN with spin–orbit coupling, in the projected form, by second variation, summed by tetrahedra, without the spins' canting", "program": "dft", "known_error": "On 20 ferromagnetic metals in our tests, given their measured structures and orders, it had the measured easy direction for 16 and the anisotropy constant within a factor of two for 10, but another order can reverse its sign. r²SCAN has no unique form for spins that can tilt. On 60 random magnets with small cells, in the DFT code but with smearing, older PAW data and coarser k-meshes, the spin–orbit part in its multicollinear form, which we trust less, differed from the projected form's by a median of 21%, and had the other sign for 6."}, "notes": ["The anisotropy field is 2K/M, the magnetic hardness is √(K/μ₀M²), and the bound on the energy product is for a coercivity as large as that field.", "With so heavy an element, second variation can be a third off a self-consistent result.", "The anisotropy is for 0 K, and includes the dipolar energy. We haven't tested the orbital moments against measurements.", "The remaining notes are on the crystal's structure and ground state.", "r²SCAN puts the magnetic metals Cr, Fe and Co too low in energy beside many of their compounds, so one that has been made can seem unstable, most of all where that element is among its competing phases.", "r²SCAN can give a metal moments that are too large, or that the real one lacks, and can choose the wrong order."], "structure": {"cell": {"a": 4.967, "c": 12.081}, "sites": [["Hf", "6c", 0, 0, 0.3747], ["Fe", "9d", 0.5, 0, 0.5], ["Co", "3a", 0, 0, 0]], "relaxed_in": "r²SCAN", "starting_structure": "a calculated one from the Alexandria database"}, "values": {"anisotropy_constant_MJ_per_m3": 3.52, "anisotropy_energy_meV_per_magnetic_atom": 0.47, "easy_axis": "c", "direction_is_clear_of_the_k_point_error": true, "anisotropy_field_T": 9.2, "magnetic_hardness_parameter": 2.18, "bound_on_the_energy_product_kJ_per_m3": 185, "spin_magnetisation_T": 0.96, "orbital_moments_μB": {"spins along c": {"Hf": -0.036, "Fe": 0.05, "Co": 0.118}, "spins along a": {"Hf": -0.039, "Fe": 0.061, "Co": 0.08}}}, "ground_state": {"method": "r²SCAN", "program": "dft", "energy_above_hull_meV_per_atom": 23, "magnetic_order": "ferromagnetic"}, "notes_on_the_results": {"notes": ["Spin–orbit coupling is added to the collinear state by second variation. In r²SCAN the spin moments within atomic spheres are Hf −0.48, Fe 2.52, Co 1.67 μB. The magnetic atoms are taken to be those of Fe and Co.", "The easy axis is c. Spins at right angles to it, along a, cost 0.47 meV per magnetic atom more, so K = 3.52 MJ/m³, to within about 0.04 from the k-points and how they are summed.", "In meV per magnetic atom, the energy along a less that along c is made of +0.49 from spin–orbit coupling in second variation with smearing, +0.00 from removing the smearing and −0.02 from the dipolar fields between the atoms (without a sample's shape). Half the change in each element's spin–orbit energy is Hf +0.40, Fe +0.06, Co +0.02. That splits what two elements cause together equally between them, and would add up to the first part if second order were exact.", "Orbital moments are means over a site's atoms, projected on orthogonalised (Löwdin) atomic orbitals, in second variation, and positive where parallel to the atom's spin.", "The dipolar part is summed over the spin density of the run without spin–orbit coupling. It leaves out each atom's field on itself, taking an atom to be all the points that lie nearest to it.", "In its projected form, r²SCAN sees the spin density only along the direction that is being tested, so a tilt of the spins away from that direction has no exchange field. Symmetry lets the spins cant when they lie along some of these directions. The projected form leaves out the energy of that canting, which can exceed the whole anisotropy, and reverse its sign.", "The finest k-mesh has 3,456 points. The directions' energies are summed on it by tetrahedra, which have no smearing but converge more slowly with the k-mesh. The density, the spin and orbital moments and the elements' shares have a Gaussian smearing of 0.1 eV. The PAW data and the cutoff, of 561 eV, are the defaults of the DFT code."]}, "run_times": {"this_property": ["r²SCAN single point (6 atoms, 432 k-points, spin-polarised): 21 s on 4 vCPUs (Intel Xeon).", "NumPy and SciPy, dipolar sum over the spin density: 3 s on 4 vCPUs (Intel Xeon).", "r²SCAN single point with force-theorem magnetic anisotropy, continued from the converged state (6 atoms, 432 k-points, 3,456-point k-mesh for the non-self-consistent bands, spin-polarised): 6.0 min on 4 vCPUs (Intel Xeon).", "Together these used 26 vCPU-minutes."]}}